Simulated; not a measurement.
{"formula": "AgZn2Al6", "space_group": "C2/c", "property": "optical response and colour of a metal", "method": {"name": "r²SCAN", "program": "dft", "known_error": "In our tests on 21 metals, its reflectance near 633 nm missed the measured one by 4 percentage points in the median, but by 19 to 28 in copper, TiN and AuAl₂, and in an earlier test by 38 in VN."}, "notes": ["The spectrum is that of independent particles, without local fields or spin–orbit coupling. The free electrons' damping isn't calculated, but taken as 0.1 eV. The transitions between bands are smeared by 0.1 eV, and their lifetimes, which would smooth peaks and dips, are left out.", "A reflectance is a flat surface's at normal incidence, and the colour is that of its mirror reflection in daylight. They and ε are means over polarisations. The film is free-standing and has that mean ε, and the sunlight is AM1.5G. The sphere is far smaller than the wavelength, and a value for a range is a mean over photon energy.", "The lowest plasmon is taken as the first energy at which ε₁ rises through zero with an ε₂ under 2, or under 5 if that zero is sharp. The strongest peak of energy loss can lie far higher. Over 8 eV ε₁ often grazes zero, so the plasmon can be many eV wide, and another zero could have counted. Its energy hasn't been tested against measurement."], "structure": {"cell": {"a": 10.129, "b": 11.12, "c": 5.294, "beta": 99.57}, "sites": [["Ag", "4e", 0, 0.0771, 0.25], ["Zn", "8f", 0.1127, 0.4878, 0.4107], ["Al", "8f", 0.0368, 0.2873, 0.0073], ["Al", "8f", 0.173, 0.1017, 0.7586], ["Al", "8f", 0.2456, 0.3339, 0.7152]], "relaxed_in": "r²SCAN", "starting_structure": "a calculated one from the Alexandria database"}, "values": {"unscreened_plasma_energy_of_free_electrons_eV": 7.07, "least_unscreened_plasma_energy_over_polarisations_eV": 6.46, "polarisation_of_plasmon_and_onset": "in the direction in which the crystal conducts best", "lowest_plasmon_eV": 14.39, "interband_onset_eV": null, "reflectance_percent": {"450 nm": 88, "550 nm": 88, "633 nm": 88, "650 nm": 88}, "permittivity_at_633_nm": {"ε1": -48, "ε2": 25}, "interband_ε2": {"0.5 eV": 277, "0.75 eV": 158, "1 eV": 106, "1.25 eV": 75, "1.5 eV": 50, "2 eV": 23, "3 eV": 7.1, "5 eV": 1.6}, "plasmonic_quality_−ε1/ε2_at_633_nm": 1.9, "colour_CIELAB": {"L*": 95, "a*": 0, "b*": 0, "C*": 0}, "sunlight_absorbed_by_an_opaque_piece_percent": 12, "daylight_through_a_10_nm_film_percent": 10, "width_of_hyperbolic_range_eV": 0.0, "absorption_of_a_small_sphere_in_water_um2_per_um3": {"400 to 700 nm": 3.5, "700 to 1350 nm": 0.98}, "mean_interband_ε2_from_800_to_2500_nm": 120}, "ground_state": {"method": "r²SCAN", "program": "dft", "energy_above_hull_meV_per_atom": 125, "magnetic_order": "none"}, "notes_on_the_results": {"notes": ["The free electrons' plasma energy is 7.07 eV (7.7 at 22° from c, 7.0 along b and 6.5 at 32° from a). The plasmon is given for light polarised in the direction in which the crystal conducts best. With the transitions between bands, the lowest plasmon lies at 14.39 eV, where that polarisation's ε₁ rises through zero and ε₂, with the free electrons' part, is 0.40.", "For light polarised in the direction in which the crystal conducts best, the ε₂ of the transitions between bands is already over 1 at 0.3 eV, the lowest energy that is looked at, so no onset is given. A clear window, in which it stays under 1 just above the plasmon, is looked for only where the plasmon lies under 5 eV.", "At 633 nm, depending on the polarisation, the reflectance runs from 87 to 90%, a contrast of 3 points.", "The absorption of a small sphere of it in water has no strong, clear peak between 0.5 and 5 eV, but rises to 52 μm² per μm³ by 5 eV. The sphere's plasmon needs ε₁ near −3.5 and a small ε₂."]}, "run_times": {"this_property": ["r²SCAN single point with independent-particle optics (18 atoms, 216 k-points, 108-point k-mesh for the optics, 151 bands, k·p interpolation between the k-points): 33 s on 16 vCPUs (AMD EPYC)."]}}